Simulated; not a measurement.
{"material": "amorphous Al₂Si₂O₇ on Ge", "family": "amorphous insulators on silicon, germanium and other cubic channels", "design": {"channel": "Ge", "host": "Al", "guest": "Si", "share": 0.5, "nitrogen": 0}, "what": "one cell of amorphous Al₂Si₂O₇", "formula": "Al22O77Si22", "method": "Quenched from the melt with the learned potential PET-MAD, which also gave the vibrations, and relaxed with its cell in r²SCAN (our DFT code). The gap with vibrations is from one snapshot, so its difference from the gap at rest is noisy. A gap is at Γ. It passes over one filled level for every 20 anions, and up to as many empty ones that are spread over fewer than ten atoms. The optical permittivity is from r²SCAN in VASP.", "check_against_measurements": {"summary": "This method failed its check, against internal photoemission from one group on 12 channels and photoemission from seven groups on silicon. Between channels, a change in the insulator's conduction edge over the channel's valence edge was 0.68 eV off (root mean square), where 0.5 was allowed and predicting no change gives 0.70. A change of insulator was 0.69 eV off for electrons, against 0.64, and 0.87 for holes, against 0.92. Without silica, both were about twice as far off as predicting no change. Against internal photoemission, the conduction edges of insulators other than silica lay 0.5 eV too low on silicon, on average, and 0.5 eV too high on germanium. Barriers for holes were 0.7 eV too high on average, and Al₂O₃'s and HfO₂'s on silicon 0.9 to 2.3 eV too high. Nine of the alloy channels weren't compared, SiGe among them. The channel's gap, which the barrier for electrons subtracts, is unchecked, as are the density, the permittivity and the bonds.", "properties": {}}, "caveats": ["By our own rule, a cell is partly crystallised if its cations' strongest Bragg peak is over half a perfect crystal's. Glassy ones have 0.15 to 0.4 of it, and some lie between.", "The hybrid's gaps of these glasses can miss those of real films by about 2 eV either way. Silica's is 9.9 eV against a measured 8.9 (Afanas'ev and Stesmans, 2000)."], "quench_ps": 13.8, "partly_crystallised": false, "density_g_cm3": 2.221, "optical_permittivity_zz": 2.167, "gap_ev": {"r2scan": 5.203, "hse06": 6.295, "dielectric_dependent_pbe0": 9.22, "dielectric_dependent_pbe0_with_vibrations": 8.784}, "cations": {"Al": {"anions_around": 4.227, "median_bond_angstrom": 1.783}, "Si": {"anions_around": 4.0, "median_bond_angstrom": 1.62}}, "largest_force_left_ev_angstrom": 0.061, "structure_from_learned_potential": {"lattice_angstrom": [[12.226, 0.0, 0.0], [0.0, 12.226, 0.0], [0.0, 0.0, 12.226]], "sites_fractional": [["O", 0.9758, 0.1618, 0.9932], ["O", 0.7204, 0.4867, 0.1079], ["O", 0.4977, 0.292, 0.1968], ["O", 0.8921, 0.4316, 0.7654], ["Al", 0.4154, 0.5443, 0.1316], ["O", 0.5004, 0.3901, 0.8087], ["Al", 0.695, 0.2099, 0.9405], ["O", 0.8964, 0.1061, 0.566], ["Al", 0.5959, 0.3952, 0.1322], ["O", 0.4941, 0.7461, 0.6032], ["O", 0.4614, 0.3812, 0.4248], ["O", 0.8836, 0.5809, 0.0091], ["Si", 0.5561, 0.6385, 0.5549], ["O", 0.2015, 0.6713, 0.8008], ["Al", 0.4638, 0.8835, 0.8724], ["O", 0.3773, 0.9908, 0.8917], ["Al", 0.3433, 0.118, 0.9285], ["Al", 0.0324, 0.4227, 0.7526], ["Al", 0.1215, 0.9723, 0.3816], ["Al", 0.2226, 0.0113, 0.1867], ["Si", 0.1933, 0.2327, 0.6283], ["O", 0.6224, 0.2628, 0.0541], ["Si", 0.9834, 0.1628, 0.4871], ["Si", 0.966, 0.3612, 0.3475], ["O", 0.1396, 0.9964, 0.0434], ["Al", 0.3928, 0.3393, 0.2903], ["Si", 0.0583, 0.9043, 0.9888], ["O", 0.1285, 0.3371, 0.0702], ["Al", 0.5202, 0.494, 0.359], ["O", 0.1446, 0.3036, 0.7412], ["O", 0.6992, 0.0663, 0.6839], ["Si", 0.3692, 0.0578, 0.6328], ["O", 0.6829, 0.6881, 0.0439], ["O", 0.0478, 0.8039, 0.0749], ["O", 0.4784, 0.0987, 0.7026], ["O", 0.2506, 0.0235, 0.343], ["Si", 0.7918, 0.6431, 0.4771], ["Al", 0.4196, 0.4583, 0.9121], ["O", 0.0852, 0.2122, 0.5597], ["O", 0.4193, 0.4851, 0.2581], ["O", 0.5551, 0.862, 0.149], ["O", 0.3799, 0.7874, 0.7819], ["Si", 0.9995, 0.5798, 0.9462], ["Si", 0.0919, 0.7491, 0.8002], ["O", 0.9871, 0.7538, 0.2791], ["O", 0.5174, 0.5347, 0.6335], ["O", 0.2799, 0.4056, 0.9153], ["O", 0.0292, 0.4536, 0.4204], ["O", 0.4119, 0.1928, 0.0264], ["O", 0.8555, 0.7587, 0.4722], ["O", 0.4077, 0.109, 0.5176], ["Al", 0.2153, 0.6698, 0.0791], ["Si", 0.561, 0.7504, 0.0721], ["O", 0.761, 0.6008, 0.3556], ["O", 0.1114, 0.9248, 0.2419], ["O", 0.251, 0.1124, 0.6638], ["O", 0.0309, 0.0742, 0.4047], ["O", 0.064, 0.4904, 0.6334], ["O", 0.2857, 0.7411, 0.9793], ["O", 0.0615, 0.4683, 0.8908], ["Si", 0.5955, 0.0538, 0.7605], ["Si", 0.5134, 0.1954, 0.1065], ["O", 0.1938, 0.7286, 0.2046], ["O", 0.264, 0.3457, 0.2342], ["Si", 0.7486, 0.5764, 0.0096], ["O", 0.7697, 0.0945, 0.9642], ["Al", 0.1406, 0.7579, 0.5628], ["O", 0.723, 0.5264, 0.8882], ["O", 0.5107, 0.3065, 0.6303], ["O", 0.4761, 0.9866, 0.3194], ["O", 0.3597, 0.2219, 0.8188], ["O", 0.3548, 0.9762, 0.1447], ["O", 0.4911, 0.4549, 0.0405], ["O", 0.522, 0.6117, 0.4327], ["O", 0.0631, 0.6542, 0.4909], ["O", 0.6871, 0.6534, 0.5595], ["Al", 0.411, 0.2706, 0.501], ["Si", 0.0071, 0.5332, 0.5235], ["Al", 0.381, 0.0735, 0.3768], ["Si", 0.0825, 0.7982, 0.2039], ["O", 0.1704, 0.1548, 0.1639], ["O", 0.0549, 0.3019, 0.2704], ["O", 0.4868, 0.6631, 0.1352], ["Al", 0.9838, 0.7608, 0.4183], ["Si", 0.4819, 0.9669, 0.1888], ["O", 0.5128, 0.785, 0.9563], ["Al", 0.8372, 0.0808, 0.6851], ["O", 0.7601, 0.3149, 0.8797], ["O", 0.3705, 0.928, 0.6274], ["Al", 0.7595, 0.496, 0.2612], ["O", 0.6269, 0.4412, 0.2741], ["O", 0.9231, 0.2653, 0.4291], ["O", 0.29, 0.3003, 0.574], ["Al", 0.1085, 0.1425, 0.03], ["Si", 0.5566, 0.4231, 0.6868], ["O", 0.278, 0.7425, 0.5848], ["Al", 0.2373, 0.2857, 0.8523], ["O", 0.9381, 0.9539, 0.9693], ["O", 0.8767, 0.5546, 0.5335], ["Si", 0.3182, 0.6914, 0.8625], ["O", 0.098, 0.5887, 0.0368], ["O", 0.2056, 0.1707, 0.931], ["O", 0.3785, 0.2144, 0.3621], ["O", 0.5779, 0.935, 0.8041], ["Si", 0.8957, 0.0756, 0.9334], ["O", 0.9957, 0.674, 0.8545], ["O", 0.5914, 0.1667, 0.8412], ["O", 0.2825, 0.5407, 0.0802], ["Al", 0.1773, 0.4583, 0.0097], ["O", 0.0664, 0.7852, 0.6788], ["Si", 0.7697, 0.4246, 0.8105], ["Al", 0.4867, 0.2426, 0.764], ["O", 0.3958, 0.5875, 0.8629], ["O", 0.9094, 0.0835, 0.8015], ["O", 0.0933, 0.8543, 0.461], ["Si", 0.158, 0.2895, 0.1918], ["O", 0.6863, 0.4198, 0.7046], ["O", 0.8696, 0.4114, 0.276], ["O", 0.5491, 0.0748, 0.141], ["O", 0.1074, 0.8572, 0.8759], ["Si", 0.3801, 0.7965, 0.6434]]}, "structure_after_r2scan": {"lattice_angstrom": [[12.096, 0.375, 0.068], [0.375, 12.188, -0.174], [0.068, -0.174, 12.407]], "sites_fractional": [["O", 0.9753, 0.1578, 0.991], ["O", 0.7233, 0.4798, 0.1063], ["O", 0.501, 0.291, 0.1968], ["O", 0.8918, 0.4176, 0.7557], ["Al", 0.4138, 0.5488, 0.1384], ["O", 0.4995, 0.3871, 0.807], ["Al", 0.6936, 0.2041, 0.9333], ["O", 0.8954, 0.137, 0.5863], ["Al", 0.5978, 0.3913, 0.1317], ["O", 0.4901, 0.7429, 0.6087], ["O", 0.4627, 0.3788, 0.423], ["O", 0.882, 0.5773, 0.0034], ["Si", 0.554, 0.6337, 0.5559], ["O", 0.202, 0.6692, 0.797], ["Al", 0.463, 0.8812, 0.8713], ["O", 0.3759, 0.9941, 0.8911], ["Al", 0.3467, 0.1253, 0.9266], ["Al", 0.0322, 0.4262, 0.7448], ["Al", 0.1195, 0.9758, 0.3846], ["Al", 0.2231, 0.0147, 0.1885], ["Si", 0.1958, 0.2396, 0.6265], ["O", 0.6237, 0.2586, 0.0503], ["Si", 0.98, 0.1765, 0.4977], ["Si", 0.9686, 0.364, 0.3516], ["O", 0.1466, 0.9939, 0.0426], ["Al", 0.3926, 0.3385, 0.2916], ["Si", 0.0679, 0.9016, 0.991], ["O", 0.1238, 0.3486, 0.0786], ["Al", 0.5166, 0.4906, 0.3595], ["O", 0.1466, 0.3107, 0.7395], ["O", 0.7083, 0.0525, 0.6906], ["Si", 0.3734, 0.0582, 0.6299], ["O", 0.6786, 0.6792, 0.0398], ["O", 0.0692, 0.8014, 0.0762], ["O", 0.4837, 0.0951, 0.6971], ["O", 0.2475, 0.0279, 0.345], ["Si", 0.7874, 0.6475, 0.4687], ["Al", 0.4207, 0.4586, 0.9165], ["O", 0.0873, 0.2242, 0.5587], ["O", 0.415, 0.486, 0.2606], ["O", 0.5609, 0.8585, 0.1469], ["O", 0.3743, 0.7878, 0.7849], ["Si", 0.9992, 0.5803, 0.9411], ["Si", 0.0876, 0.7486, 0.7988], ["O", 0.986, 0.7682, 0.2773], ["O", 0.5201, 0.5314, 0.633], ["O", 0.2813, 0.4077, 0.9223], ["O", 0.0384, 0.4535, 0.4187], ["O", 0.4146, 0.1952, 0.0258], ["O", 0.8481, 0.7618, 0.4643], ["O", 0.4092, 0.1048, 0.5155], ["Al", 0.2055, 0.6776, 0.0767], ["Si", 0.5566, 0.7468, 0.0704], ["O", 0.7535, 0.6066, 0.3493], ["O", 0.112, 0.9322, 0.2434], ["O", 0.2532, 0.1185, 0.6624], ["O", 0.0226, 0.0767, 0.4194], ["O", 0.0611, 0.4981, 0.631], ["O", 0.2775, 0.7422, 0.9781], ["O", 0.0576, 0.4699, 0.8801], ["Si", 0.5987, 0.0443, 0.7602], ["Si", 0.5166, 0.1938, 0.1046], ["O", 0.1981, 0.7259, 0.2103], ["O", 0.2644, 0.3442, 0.2329], ["Si", 0.7482, 0.5649, 0.0073], ["O", 0.7698, 0.0877, 0.9623], ["Al", 0.133, 0.7613, 0.5631], ["O", 0.7224, 0.5088, 0.89], ["O", 0.51, 0.3029, 0.6285], ["O", 0.4812, 0.9868, 0.3172], ["O", 0.3596, 0.2244, 0.8184], ["O", 0.3581, 0.9785, 0.1473], ["O", 0.4919, 0.4549, 0.0435], ["O", 0.5157, 0.6069, 0.4369], ["O", 0.061, 0.658, 0.4878], ["O", 0.684, 0.6537, 0.5546], ["Al", 0.4139, 0.2709, 0.499], ["Si", 0.0093, 0.5377, 0.5195], ["Al", 0.3796, 0.0737, 0.3767], ["Si", 0.0876, 0.8045, 0.2088], ["O", 0.1732, 0.1569, 0.1567], ["O", 0.0576, 0.2934, 0.2764], ["O", 0.483, 0.6655, 0.1355], ["Al", 0.9798, 0.766, 0.415], ["Si", 0.4865, 0.9675, 0.1883], ["O", 0.5058, 0.7834, 0.958], ["Al", 0.8429, 0.0835, 0.6955], ["O", 0.7645, 0.2958, 0.8653], ["O", 0.3703, 0.9288, 0.6318], ["Al", 0.7569, 0.4972, 0.2578], ["O", 0.6273, 0.4404, 0.2706], ["O", 0.9202, 0.2781, 0.4353], ["O", 0.2909, 0.3038, 0.5724], ["Al", 0.1103, 0.1392, 0.0261], ["Si", 0.5555, 0.418, 0.6864], ["O", 0.2715, 0.7495, 0.5894], ["Al", 0.2331, 0.2933, 0.8537], ["O", 0.9419, 0.9494, 0.9845], ["O", 0.8764, 0.5584, 0.5226], ["Si", 0.3152, 0.6921, 0.8623], ["O", 0.0961, 0.5888, 0.0324], ["O", 0.2045, 0.1799, 0.9313], ["O", 0.38, 0.2146, 0.3632], ["O", 0.5775, 0.9278, 0.803], ["Si", 0.8991, 0.0676, 0.936], ["O", 0.9933, 0.681, 0.8591], ["O", 0.5891, 0.1608, 0.8395], ["O", 0.2825, 0.5472, 0.0852], ["Al", 0.1845, 0.461, 0.0246], ["O", 0.056, 0.7826, 0.68], ["Si", 0.771, 0.4093, 0.805], ["Al", 0.486, 0.2404, 0.7596], ["O", 0.3981, 0.5862, 0.864], ["O", 0.9189, 0.0629, 0.8061], ["O", 0.0887, 0.8569, 0.4599], ["Si", 0.1577, 0.2914, 0.192], ["O", 0.6863, 0.4085, 0.7027], ["O", 0.8738, 0.4164, 0.2781], ["O", 0.5518, 0.0721, 0.1399], ["O", 0.1078, 0.8576, 0.8729], ["Si", 0.3735, 0.7977, 0.649]]}, "run_times": ["r²SCAN and HSE06 on the channel's crystal in our DFT code (8 atoms): 44 s on 16 vCPUs (Intel Xeon).", "melt, quench and vibrations of the glass with PET-MAD, 6 runs (121 atoms): 1,973 to 2,787 s each on 4 vCPUs (AMD EPYC).", "r²SCAN relaxation of the glass in our DFT code, 6 runs (121 atoms): 88 to 274 s each on 16 vCPUs (AMD EPYC).", "levels of the glass in our DFT code, once with HSE06 and twice with dielectric-dependent PBE0, 6 runs (121 atoms): 221 to 248 s each on 16 vCPUs (AMD EPYC).", "melt and quench of the insulator on the channel with PET-MAD, 10 runs (247 atoms): 1,041 to 1,520 s each on 16 vCPUs (AMD EPYC, Intel Xeon).", "r²SCAN relaxation of the stack in our DFT code, 10 runs (247 atoms): 175 to 383 s each on 16 vCPUs (AMD EPYC, Intel Xeon)."]}